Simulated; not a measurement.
{"formula": "YHfP2", "space_group": "R-3m", "property": "Bader charges", "method": {"name": "r²SCAN, with Bader's analysis of the density", "program": "our DFT code", "known_error": "In our tests on over 100 crystals, our DFT code's and VASP's mean charges of an element differed by 0.01 e in the median, and by about 0.3 e at most, in perchlorates, where our DFT code's match a calculation with all the electrons."}, "notes": ["A Bader charge is not an oxidation state: in a salt it's usually smaller, and in an alloy it also counts how the atoms share the space.", "Our own script averages the atoms' charges, and gives any maximum of the density on a bond between two like atoms of a non-metal or metalloid to those atoms.", "Electrons between the atoms, as in an electride, count as an atom's unless the density has a maximum there.", "The values leave out spin–orbit coupling."], "values": {"mean_charges_e": {"Y": 1.77, "Hf": 1.88, "P": -1.82}, "mean_basin_volumes_Å3": {"Y": 14.6, "Hf": 13.6, "P": 26.0}}, "structure": {"cell": {"a": 3.826, "c": 18.971}, "sites": [["Y", "3a", 0, 0, 0], ["Hf", "3b", 0, 0, 0.5], ["P", "6c", 0, 0, 0.2437]], "relaxed_in": "r²SCAN", "starting_structure": "a calculated one from the Alexandria database"}, "ground_state": {"method": "r²SCAN", "program": "our DFT code", "energy_above_hull_meV_per_atom": 14, "magnetic_order": "none"}, "run_times": {"this_property": ["Our DFT code, r²SCAN single point with Bader charges (4 atoms, 2,916 k-points): 17 s on 4 vCPUs (AMD EPYC)."]}}